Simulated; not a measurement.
{"formula": "Ti3Pd3GeSi2", "space_group": "P-62m", "property": "electric field gradients and quadrupole couplings", "method": {"name": "r²SCAN", "program": "our DFT code", "known_error": "In our tests on 74 crystals, 83 quadrupole couplings of various elements lay typically 10% from the measured ones, and within 25% four times in five, though small ones can be far off."}, "notes": ["The gradients are for atoms at rest. Vzz is the tensor's principal value of largest size. A coupling is the size of eQVzz/h, for the isotope's tabulated quadrupole moment Q (Stone, IAEA, INDC(NDS)-0833, 2021).", "The gradient at Pd is what is left of large parts that cancel. In our repeats of gradients over 0.3 × 10²¹ V/m² that passed our other checks, our DFT code's and VASP's sizes differed by over a quarter at 3 of 36 sites of Pd and 12 of 55 of Pt."], "caution": "Some of these results are doubtful; see the notes after them.", "values": {"sites": {"Ti": {"Vzz_1e21_V_per_m2": -0.2, "asymmetry": 0.82, "Vzz_axis": "along c", "isotope": "49Ti", "quadrupole_coupling_size_MHz": 1.19, "highest_NQR_line_MHz": 0.236}, "Pd": {"Vzz_1e21_V_per_m2": -3.21, "asymmetry": 0.6, "isotope": "105Pd", "quadrupole_coupling_size_MHz": 51.3, "highest_NQR_line_MHz": 14.5}, "Ge": {"Vzz_1e21_V_per_m2": -0.95, "asymmetry": 0.0, "isotope": "73Ge", "quadrupole_coupling_size_MHz": 4.49, "highest_NQR_line_MHz": 0.748}, "Si": {"Vzz_1e21_V_per_m2": -0.22, "asymmetry": 0.0}}}, "structure": {"cell": {"a": 6.443, "c": 3.775}, "sites": [["Ti", "3f", 0.4178, 0, 0], ["Pd", "3g", 0.7361, 0, 0.5], ["Ge", "1a", 0, 0, 0], ["Si", "2d", "1/3", "2/3", 0.5]], "relaxed_in": "r²SCAN", "starting_structure": "a calculated one from the Open Quantum Materials Database"}, "ground_state": {"method": "r²SCAN", "program": "our DFT code", "energy_above_hull_meV_per_atom": 43, "magnetic_order": "none"}, "notes_on_the_results": {"notes": ["At Pd, Ge and Si, a coarser mesh of k-points may change the gradient by up to a quarter, or by 0.04 × 10²¹ V/m² where it is small.", "Where the asymmetry is near 1, Vzz's sign and axis say little."]}, "run_times": {"this_property": ["Our DFT code, r²SCAN single point with electric field gradients (9 atoms, 3,718 k-points): 24 s on 16 vCPUs (AMD EPYC).", "Our DFT code, r²SCAN single point with electric field gradients (9 atoms, 1,700 k-points): 45 s on 4 vCPUs (AMD EPYC).", "Together these used 9.4 vCPU-minutes."]}}